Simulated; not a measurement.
{"formula": "Ba3Pt2Sb3", "space_group": "Cmcm", "property": "plasma frequency and Fermi velocity", "method": {"name": "r²SCAN+rVV10", "program": "The DFT code and BoltzTraP2 26.3.1", "known_error": "In our tests on 28 metals, its plasma frequencies missed the measured ones by 13% in the median and were mostly too high, most of all in the magnets Fe and FeSn, at 1.7 and 2.6 times the measured."}, "notes": ["BoltzTraP2 interpolated the bands from 574 irreducible k-points. The sums over the Fermi surface are at 300 K, without spin–orbit coupling. The plasma frequency is Drude's, unscreened. All electrons are taken to have one mean free path λ, which isn't calculated. Correlations that make electrons heavier are left out."], "caution": "The crystal's structure or ground state is in some doubt; see the notes after the results.", "structure": {"cell": {"a": 4.691, "b": 12.518, "c": 16.338}, "sites": [["Ba", "4c", 0, 0.1382, 0.25], ["Ba", "8f", 0, 0.4288, 0.1041], ["Pt", "8f", 0, 0.2772, 0.6009], ["Sb", "4c", 0, 0.835, 0.25], ["Sb", "8f", 0, 0.1566, 0.0399]], "relaxed_in": "r²SCAN+rVV10", "starting_structure": "a calculated one from the Alexandria database"}, "values": {"plasma_frequency_eV": 2.89, "rms_fermi_velocity_1e5_m_per_s": 4.89, "resistivity_times_mean_free_path_1e-16_ohm_m2": 30.0, "lowest_plasma_frequency_eV": 1.79, "highest_plasma_frequency_eV": 3.83, "resistivity_times_mean_free_path_along_best_axis_1e-16_ohm_m2": 17.8, "resistivity_times_mean_free_path_along_worst_axis_1e-16_ohm_m2": 64.8}, "ground_state": {"method": "r²SCAN+rVV10", "program": "dft", "energy_above_hull_meV_per_atom": 61, "magnetic_order": "none"}, "notes_on_the_results": {"notes": ["The plasma frequency is 3.83 eV along a, 2.69 along c and 1.79 along b, with a root mean square of 2.89. On their own k-mesh, these sums have 0.40 states per eV and atom at the Fermi level.", "The resistivity times λ is 17.8 × 10⁻¹⁶ Ω m² along a, 35.3 along c and 64.8 along b, with a harmonic mean of 30.0.", "The remaining notes are on the crystal's structure and ground state.", "Another structure of this formula, one from Alexandria in space group Cmcm too but with its atoms arranged differently, lies 34 meV per atom below the crystal."]}, "run_times": {"this_property": ["r²SCAN+rVV10 single point with band energies, 7 runs (16 atoms, 120 k-points): from 21 s (bands at 42 k-points) to 2.2 min (bands at 574 k-points) on 16 vCPUs (Intel Xeon), summing to 8.1 min.", "BoltzTraP2, band interpolation and Boltzmann transport, 4 runs (16 atoms, 10 bands): from 2 s (42 irreducible k-points) to 6 s (574 irreducible k-points) on 4 vCPUs (AMD EPYC), summing to 13 s.", "Together these used 2.2 vCPU-hours."]}}